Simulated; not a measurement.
{"formula": "HgCdO2", "space_group": "C2/m", "property": "point defect", "of": {"defect": "interstitial H"}, "method": {"name": "DD-RSH-CAM supercell at one k-point, with the atoms relaxed from where r²SCAN left them after a search in PBEsol, and corrected for its size, with r²SCAN's changes of energy in a larger supercell of 128 atoms", "program": "VASP 6.6.1, with our DFT code for the band gap and the permittivities, and pydefect 0.10.1 for the correction", "known_error": "Hydrogen's levels were 0.13 eV from measured ones on average in eight semiconductors; those tests had no larger supercell and no relaxation in the hybrid."}, "notes": ["Charges from +1 to −1 were calculated, in a supercell of 64 atoms whose images lie 10.5 Å apart. There, at one mean-value k-point, away from Γ, VASP relaxed twelve defect structures with PBEsol, and then, with r²SCAN, the best at each charge that the defect held. A relaxation stops, often at its first step in the second functional, once it is predicted to gain under 4 meV more in the first or 8 meV in the second, and that gain is counted. One that runs out of steps may have up to 50 meV left. The size correction (after Kumagai and Oba) uses a static permittivity of 7.7 to 10.9 by axis.", "Only its likeliest places were calculated, so a lower one may have been missed. Only the nearest neighbours are listed, so longer bonds may be left out.", "The remaining notes are on the crystal's structure and ground state.", "The gap of an oxide of Zn, Cd, In or tetravalent Sn in r²SCAN is often half the real one."], "caution": "Some of these results are doubtful; see the notes after them.", "values": {"host_band_gap_eV": 2.87, "stable_charges": [1, 0], "transition_levels": [{"charges": "+1/0", "above_valence_band_eV": 2.8, "below_conduction_band_eV": 0.07, "kind": "shallow donor"}]}, "structure": {"cell": {"a": 6.036, "b": 3.473, "c": 6.241, "beta": 99.71}, "sites": [["Hg", "2a", 0, 0, 0], ["Cd", "2d", 0, 0.5, 0.5], ["O", "4i", 0.1336, 0, 0.3123]], "relaxed_in": "r²SCAN", "starting_structure": "a calculated one from the Materials Project"}, "ground_state": {"method": "r²SCAN", "program": "our DFT code", "energy_above_hull_meV_per_atom": 0, "magnetic_order": "none"}, "notes_on_the_results": {"notes": ["The perfect crystal gains by a distortion that a defect or a carrier set off in another calculation, so it is probably unstable at 0 K, and these numbers are for the undistorted form.", "VASP then relaxed the perfect cell and four of the defect's structures in DD-RSH-CAM, on the same lattice. The perfect cell's atoms moved by up to 0.01 Å, which gained 0.07 eV, and the defect's structures were given the same moves beforehand. The valence-band top is the perfect cell's highest level, moved by r²SCAN's step from its k-point to the true top. The gap of 2.87 eV is DD-RSH-CAM's by our DFT code on r²SCAN's structure, plus the 0.05 eV by which relaxing widened it at the cell's k-point. These values leave out spin–orbit coupling, which widens the ground state's gap by 0.04 eV. DD-RSH-CAM's share of exact exchange falls from 100% at short range to 19% at long range, which is the inverse of the crystal's electronic permittivity, and is half way between at 0.4 Å.", "With r²SCAN, VASP also relaxed the states that are stable or nearly so in a larger supercell, of 128 atoms whose images lie 13.9 Å apart, and corrected them likewise. That changed their energies by 0.00 eV at +1. DD-RSH-CAM wasn't run in that cell, and its energies at those charges are given the same changes.", "As the Fermi level rises through the gap, the defect's charge goes from +1 to 0. (+1/0) is shallow: no deeper state of its electron was found, and a hydrogen-like model with a calculated band mass of 0.38 free-electron masses binds it by roughly 0.069 eV. No negative state was found to be stable in the gap.", "Counting from the valence-band top, the study from r²SCAN's energies, in HSE06's gap of 1.9 eV, has (+1/0) shallow, about 0.069 eV from the conduction-band bottom by a hydrogen-like model.", "At a charge of +1, it has 1 O at 0.97 Å.", "The defect's own relaxation in DD-RSH-CAM gained 0.03 eV at +1, 0.01 eV at 0 and 0.01 eV at −1.", "From H₂ gas at 1000 K and 1 bar, whatever else that would form, H⁺ costs −2.12 eV with the Fermi level at the valence-band top.", "These further numbers aren't settled. Another state at a charge of 0 isn't counted, since some of the charge is in a band. If it is counted, then by DD-RSH-CAM's own states, at +1, 0 and −1, (+1/0) lies 0.07 eV below the conduction-band bottom. The energy of so spread an electron depends on the cell. At its one k-point, the perfect crystal's lowest empty level lies 0.56 eV above the conduction-band bottom, and the electron gains up to 0.34 eV by exchange with itself.", "A shallow level's depth isn't the hybrid's own, since the model takes its mass and permittivity from the study in r²SCAN. In our tests on nine oxides of Zn, Cd or main-group metals, DD-RSH-CAM's gap was always wider than the measured one, by 0.7 eV on average. So this gap may be too wide, and levels may lie nearer one edge or both than is given."]}, "run_times": {"this_property": ["Our DFT code, r²SCAN DFPT permittivity and Born charges with their ground state (4 atoms, 324 k-points, further k-points of its own for the field's response): 33 s on 16 vCPUs (Intel Xeon).", "Our DFT code, RPA@r²SCAN dielectric matrix at one q-point with its ground state (4 atoms, 9 k-points, 579 empty bands, 150 eV screening cutoff): 7 s on 4 vCPUs (AMD EPYC).", "Our DFT code, DD-RSH-CAM single point (4 atoms, 256 k-points): 39 s on 16 vCPUs (AMD EPYC).", "Our DFT code, r²SCAN single point (4 atoms, 147 k-points): 7 s on 4 vCPUs (AMD EPYC).", "Our DFT code, HSE06 single point (4 atoms, 256 k-points): 23 s on 16 vCPUs (AMD EPYC).", "Our DFT code, r²SCAN single point with band energies (4 atoms, 288 k-points, bands at 4 k-points): 6 s on 4 vCPUs (AMD EPYC).", "Our DFT code, r²SCAN DFPT Γ-point phonons, permittivity and Born charges with their ground state (4 atoms, 324 k-points, further k-points of its own for the field's response): 33 s on 16 vCPUs (Intel Xeon).", "pydefect, finite-size charge corrections, 15 runs: 2 to 3 s each on 4 vCPUs, summing to 38 s.", "Its runs, timed or not, include those on the perfect crystal, and the semilocal search for the defect's structures."]}}